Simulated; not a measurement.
{"material": "amorphous Sn₀.₈Ga₀.₂O₁.₉ on GaN", "family": "amorphous insulators on GaN and silicon carbide", "design": {"channel": "GaN", "host": "Sn", "guest": "Ga", "share": 0.2, "nitrogen": 0}, "what": "one cell of amorphous Sn₀.₈Ga₀.₂O₁.₉", "formula": "Ga8Sn32O76", "method": "Quenched from the melt with the learned potential PET-MAD, which also gave the vibrations, and relaxed with its cell in r²SCAN (our DFT code). The gap with vibrations is from one snapshot, so its difference from the gap at rest is noisy. A gap is at Γ. It passes over one filled level for every 20 anions, and up to as many empty ones that are spread over fewer than ten atoms. The optical permittivity is from r²SCAN in VASP.", "check_against_measurements": {"summary": "Barriers for holes were compared with 18 photoemission values from three groups, mostly of simple oxides on GaN. A change of insulator within one group's values was 0.63 eV off, against 1.03 eV for predicting no change, but among the metal oxides alone it was hardly better than predicting no change. Barriers for electrons failed the same check (1.6 eV off, no better than no change), and oxynitrides, the interface's own dipole and the other properties are unchecked.", "properties": {"barrier for holes": {"bar": "missed, with an error in a change of 0.63 eV, where 0.5 was allowed and predicting no change gives 1.03", "least_change_taken_as_resolved": "0.65 eV"}}, "failed": {"barrier for electrons": "an error in a change of 1.63 eV, against a bar of 0.50 and 1.60 for predicting no change"}}, "caveats": ["The hybrid's gaps of these glasses can miss those of real films by about 2 eV either way. Silica's is 9.9 eV against a measured 8.9 (Afanas'ev and Stesmans, 2000), and MgO's barriers on GaN are 2.3 eV for holes and 0.1 for electrons, against a measured 1.2 and 2.8 (Supardan and colleagues, 2019)."], "caution": "Some of these results are doubtful; see the notes after them.", "quench_ps": 14.7, "partly_crystallised": false, "density_g_cm3": 6.005, "optical_permittivity_zz": 3.96, "gap_ev": {"r2scan": 1.551, "hse06": 2.584, "dielectric_dependent_pbe0": 3.338, "dielectric_dependent_pbe0_with_vibrations": 3.165}, "cations": {"Ga": {"anions_around": 4.5, "median_bond_angstrom": 1.895}, "Sn": {"anions_around": 5.688, "median_bond_angstrom": 2.064}}, "largest_force_left_ev_angstrom": 0.036, "structure_from_learned_potential": {"lattice_angstrom": [[11.57, 0.0, 0.0], [0.0, 11.57, 0.0], [0.0, 0.0, 11.57]], "sites_fractional": [["O", 0.8394, 0.6961, 0.0486], ["O", 0.6067, 0.2661, 0.8372], ["O", 0.9941, 0.6508, 0.5436], ["O", 0.8637, 0.4231, 0.4665], ["Sn", 0.3485, 0.577, 0.8066], ["Sn", 0.1449, 0.9, 0.4056], ["Ga", 0.3226, 0.1775, 0.9054], ["Sn", 0.658, 0.1307, 0.3948], ["O", 0.9242, 0.5909, 0.2957], ["O", 0.1643, 0.0023, 0.218], ["O", 0.1937, 0.1264, 0.9825], ["Sn", 0.0806, 0.0076, 0.9356], ["O", 0.4254, 0.7969, 0.1283], ["O", 0.6134, 0.4616, 0.3183], ["Ga", 0.8126, 0.0196, 0.7852], ["Sn", 0.8691, 0.5193, 0.0242], ["Ga", 0.7614, 0.324, 0.8752], ["O", 0.7097, 0.4575, 0.9432], ["O", 0.4091, 0.6189, 0.2913], ["Sn", 0.4547, 0.1659, 0.1679], ["O", 0.2842, 0.0988, 0.4917], ["Sn", 0.921, 0.7619, 0.9103], ["O", 0.2756, 0.7623, 0.7562], ["Sn", 0.6261, 0.8513, 0.8566], ["O", 0.4769, 0.4661, 0.8638], ["O", 0.6633, 0.0285, 0.8489], ["Sn", 0.2138, 0.3682, 0.256], ["O", 0.1595, 0.2556, 0.6471], ["O", 0.2931, 0.2227, 0.1923], ["O", 0.7837, 0.0035, 0.6309], ["O", 0.7835, 0.5666, 0.6678], ["O", 0.008, 0.871, 0.0009], ["O", 0.6127, 0.074, 0.1357], ["Sn", 0.0746, 0.6391, 0.2249], ["O", 0.6419, 0.8473, 0.0413], ["O", 0.4645, 0.8957, 0.8604], ["O", 0.9144, 0.5905, 0.8679], ["O", 0.168, 0.5295, 0.3268], ["O", 0.0194, 0.8865, 0.5505], ["Sn", 0.3146, 0.5571, 0.4231], ["Sn", 0.3634, 0.6296, 0.1213], ["Sn", 0.9021, 0.0121, 0.5029], ["O", 0.7396, 0.6181, 0.4185], ["Sn", 0.9554, 0.5865, 0.6947], ["O", 0.5488, 0.2912, 0.0744], ["O", 0.3086, 0.3308, 0.9307], ["O", 0.1464, 0.9828, 0.7794], ["O", 0.4555, 0.2741, 0.5722], ["Sn", 0.4771, 0.3413, 0.7359], ["O", 0.0293, 0.434, 0.6762], ["Sn", 0.5619, 0.9069, 0.1931], ["Sn", 0.1289, 0.8462, 0.6822], ["Sn", 0.4175, 0.0986, 0.5977], ["O", 0.749, 0.5314, 0.151], ["O", 0.5242, 0.7649, 0.4789], ["O", 0.3414, 0.3889, 0.3766], ["O", 0.6676, 0.2949, 0.48], ["O", 0.0378, 0.5353, 0.082], ["Sn", 0.7542, 0.4026, 0.5926], ["Ga", 0.1799, 0.3959, 0.7321], ["O", 0.1853, 0.5214, 0.85], ["Sn", 0.5114, 0.3627, 0.4281], ["O", 0.6517, 0.7918, 0.6847], ["Sn", 0.1333, 0.1834, 0.4913], ["O", 0.6068, 0.4492, 0.6738], ["O", 0.0198, 0.7416, 0.7626], ["O", 0.9155, 0.3633, 0.9656], ["O", 0.6479, 0.6775, 0.8849], ["Sn", 0.1625, 0.4087, 0.9877], ["O", 0.1012, 0.3059, 0.8507], ["O", 0.4124, 0.0013, 0.2122], ["O", 0.471, 0.6556, 0.7091], ["Sn", 0.6346, 0.897, 0.541], ["Sn", 0.3863, 0.7732, 0.6012], ["O", 0.7728, 0.2, 0.9824], ["O", 0.8087, 0.8687, 0.8426], ["Ga", 0.1537, 0.1418, 0.1429], ["O", 0.1098, 0.2789, 0.3558], ["O", 0.2416, 0.8745, 0.5568], ["O", 0.8007, 0.8585, 0.4611], ["O", 0.3296, 0.4404, 0.6919], ["Sn", 0.9938, 0.2444, 0.728], ["Ga", 0.634, 0.6201, 0.728], ["Sn", 0.6076, 0.143, 0.9685], ["Ga", 0.5574, 0.4309, 0.9992], ["Sn", 0.794, 0.4648, 0.3125], ["Sn", 0.9071, 0.2438, 0.0929], ["O", 0.8219, 0.1054, 0.383], ["O", 0.0979, 0.3077, 0.1233], ["O", 0.6269, 0.7409, 0.2385], ["O", 0.4814, 0.5287, 0.4865], ["Sn", 0.6637, 0.6762, 0.0762], ["O", 0.587, 0.0756, 0.5441], ["O", 0.3927, 0.1759, 0.758], ["Sn", 0.8894, 0.7118, 0.4261], ["O", 0.5218, 0.2155, 0.3247], ["O", 0.2054, 0.7129, 0.1421], ["O", 0.2755, 0.8265, 0.3318], ["O", 0.6127, 0.9621, 0.3551], ["O", 0.9989, 0.1027, 0.0833], ["Ga", 0.3349, 0.8257, 0.9009], ["O", 0.4612, 0.9282, 0.6219], ["O", 0.5251, 0.5648, 0.0833], ["O", 0.8398, 0.3232, 0.2228], ["O", 0.3522, 0.6711, 0.9507], ["Sn", 0.5725, 0.6336, 0.3687], ["O", 0.9736, 0.1606, 0.5777], ["O", 0.2735, 0.4732, 0.1193], ["Sn", 0.279, 0.8868, 0.1672], ["O", 0.029, 0.7808, 0.33], ["O", 0.2723, 0.6492, 0.5537], ["O", 0.0548, 0.0466, 0.4086], ["O", 0.2392, 0.9053, 0.9954], ["O", 0.4369, 0.111, 0.9941], ["O", 0.9445, 0.1003, 0.8276], ["O", 0.8263, 0.3088, 0.7277]]}, "structure_after_r2scan": {"lattice_angstrom": [[11.596, 0.072, -0.091], [0.072, 11.61, -0.056], [-0.091, -0.056, 11.447]], "sites_fractional": [["O", 0.8401, 0.6963, 0.0494], ["O", 0.6059, 0.2647, 0.8359], ["O", 0.9951, 0.6515, 0.5441], ["O", 0.8631, 0.4217, 0.4692], ["Sn", 0.3457, 0.5781, 0.8011], ["Sn", 0.145, 0.9027, 0.4044], ["Ga", 0.3199, 0.179, 0.9021], ["Sn", 0.6569, 0.1295, 0.3968], ["O", 0.9286, 0.5897, 0.2957], ["O", 0.1656, 0.0055, 0.2163], ["O", 0.1924, 0.1263, 0.9777], ["Sn", 0.0804, 0.0045, 0.9367], ["O", 0.425, 0.7967, 0.1271], ["O", 0.6171, 0.4608, 0.3198], ["Ga", 0.8113, 0.0194, 0.7879], ["Sn", 0.8684, 0.5195, 0.0223], ["Ga", 0.759, 0.322, 0.8765], ["O", 0.707, 0.4578, 0.9416], ["O", 0.4103, 0.6201, 0.2926], ["Sn", 0.4547, 0.1655, 0.1662], ["O", 0.2829, 0.0993, 0.4896], ["Sn", 0.9214, 0.7602, 0.9111], ["O", 0.2749, 0.7602, 0.756], ["Sn", 0.6267, 0.8518, 0.8564], ["O", 0.4721, 0.4653, 0.864], ["O", 0.661, 0.0278, 0.848], ["Sn", 0.2147, 0.3682, 0.2577], ["O", 0.16, 0.2481, 0.6551], ["O", 0.2942, 0.2234, 0.1917], ["O", 0.7847, 0.0034, 0.6313], ["O", 0.7828, 0.5672, 0.6668], ["O", 0.0078, 0.8701, 0.0023], ["O", 0.612, 0.0732, 0.1357], ["Sn", 0.0766, 0.6397, 0.2245], ["O", 0.6423, 0.8477, 0.0423], ["O", 0.4639, 0.8917, 0.8598], ["O", 0.9144, 0.5891, 0.8668], ["O", 0.1712, 0.531, 0.3273], ["O", 0.0176, 0.885, 0.5475], ["Sn", 0.3193, 0.5566, 0.4243], ["Sn", 0.3637, 0.6292, 0.1213], ["Sn", 0.9015, 0.0115, 0.5031], ["O", 0.7436, 0.6205, 0.4157], ["Sn", 0.9554, 0.5838, 0.6932], ["O", 0.5472, 0.2918, 0.0741], ["O", 0.3044, 0.3315, 0.928], ["O", 0.1381, 0.9788, 0.7771], ["O", 0.4564, 0.2746, 0.5697], ["Sn", 0.4762, 0.3421, 0.7345], ["O", 0.029, 0.4317, 0.671], ["Sn", 0.5611, 0.9065, 0.1918], ["Sn", 0.1267, 0.8406, 0.6806], ["Sn", 0.4181, 0.1001, 0.5954], ["O", 0.7513, 0.5322, 0.151], ["O", 0.5247, 0.7644, 0.4788], ["O", 0.3462, 0.3902, 0.3748], ["O", 0.6693, 0.2922, 0.4834], ["O", 0.0385, 0.536, 0.0789], ["Sn", 0.7546, 0.4021, 0.5948], ["Ga", 0.1783, 0.394, 0.7327], ["O", 0.1848, 0.5227, 0.8475], ["Sn", 0.5156, 0.3634, 0.4277], ["O", 0.6512, 0.792, 0.6842], ["Sn", 0.131, 0.1829, 0.4941], ["O", 0.6076, 0.4486, 0.6768], ["O", 0.0192, 0.739, 0.7629], ["O", 0.9103, 0.3613, 0.9678], ["O", 0.649, 0.6779, 0.8854], ["Sn", 0.162, 0.4137, 0.9887], ["O", 0.0946, 0.3123, 0.8548], ["O", 0.4126, 0.0022, 0.2107], ["O", 0.4711, 0.6558, 0.7091], ["Sn", 0.6346, 0.8963, 0.54], ["Sn", 0.3877, 0.7764, 0.6017], ["O", 0.771, 0.198, 0.9848], ["O", 0.809, 0.8686, 0.8442], ["Ga", 0.1561, 0.1442, 0.1397], ["O", 0.114, 0.2853, 0.3633], ["O", 0.2398, 0.8759, 0.5583], ["O", 0.8002, 0.8582, 0.4596], ["O", 0.3258, 0.4395, 0.6867], ["Sn", 0.9931, 0.242, 0.7318], ["Ga", 0.6335, 0.6182, 0.7284], ["Sn", 0.6064, 0.1437, 0.9682], ["Ga", 0.5571, 0.4314, 1.0], ["Sn", 0.7972, 0.4667, 0.3135], ["Sn", 0.9063, 0.2433, 0.0948], ["O", 0.8194, 0.1016, 0.3808], ["O", 0.0989, 0.3102, 0.1247], ["O", 0.6265, 0.7409, 0.2389], ["O", 0.4864, 0.5289, 0.488], ["Sn", 0.6642, 0.6761, 0.0756], ["O", 0.5873, 0.0755, 0.5464], ["O", 0.3931, 0.1772, 0.7559], ["Sn", 0.892, 0.7141, 0.424], ["O", 0.5226, 0.2157, 0.3241], ["O", 0.2058, 0.7131, 0.1429], ["O", 0.2775, 0.8301, 0.3336], ["O", 0.6109, 0.9616, 0.3557], ["O", 0.0008, 0.1042, 0.0837], ["Ga", 0.3363, 0.8233, 0.903], ["O", 0.4609, 0.9303, 0.6202], ["O", 0.5262, 0.5662, 0.0841], ["O", 0.8434, 0.3223, 0.2277], ["O", 0.3514, 0.6688, 0.9498], ["Sn", 0.5748, 0.6332, 0.3688], ["O", 0.9717, 0.1604, 0.5785], ["O", 0.2744, 0.4738, 0.1208], ["Sn", 0.2798, 0.8877, 0.1683], ["O", 0.0303, 0.7821, 0.3282], ["O", 0.2751, 0.6523, 0.5527], ["O", 0.0532, 0.0478, 0.4082], ["O", 0.2388, 0.905, 0.9948], ["O", 0.436, 0.1127, 0.9913], ["O", 0.9425, 0.1007, 0.8306], ["O", 0.8267, 0.3084, 0.7295]]}, "notes_on_the_results": {"known_limit": "Against 12 measured cases on GaN and SiC, ten of this method's conduction edges were within about 0.8 eV, as often high as low. MgO's was about 3 eV too low, and that of an oxide of Al and Ti 1.5 eV too high. So a change in the barrier for electrons between insulators was no better than predicting none. "}, "run_times": ["r²SCAN and HSE06 on the channel's crystal in our DFT code (4 atoms): 11 s on 16 vCPUs (Intel Xeon).", "melt, quench and vibrations of the glass with PET-MAD, 6 runs (116 atoms): 1,945 to 2,359 s each on 4 vCPUs (AMD EPYC, Intel Xeon).", "r²SCAN relaxation of the glass in our DFT code, 6 runs (116 atoms): 123 to 520 s each on 16 vCPUs (AMD EPYC, Intel Xeon).", "levels of the glass in our DFT code, once with HSE06 and twice with dielectric-dependent PBE0, 6 runs (116 atoms): 634 to 884 s each on 16 vCPUs (Intel Xeon).", "melt and quench of the insulator on the channel with PET-MAD, 10 runs (293 atoms): 682 to 1,850 s each on 16 vCPUs (AMD EPYC, Intel Xeon).", "r²SCAN relaxation of the stack in our DFT code, 10 runs (383 atoms): 362 to 618 s each on 16 vCPUs (AMD EPYC, Intel Xeon)."]}